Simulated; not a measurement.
{"formula": "FrSmZnSe3", "space_group": "Cmcm", "property": "band gap", "method": {"name": "HSE06, without phonons or spin–orbit coupling, but for the values that name the coupling", "program": "our DFT code", "known_error": "In our tests on six semiconductors with 4f electrons in the core, HSE06's gap was narrower than the measured one, mostly an edge of absorption, by 0.35 eV on average and by up to 0.6."}, "notes": ["Real 4f levels can lie within the gap, and absorb light below it.", "The remaining notes are on the crystal's structure and ground state.", "Nearly all the compounds of Fr from which the hull is built are copies of like elements' compounds, so a missing competing phase is likelier than usual.", "Sm is calculated as trivalent, with its 4f electrons held in the core, so their moment and levels are left out. Its PAW file is pslibrary's, regenerated with an added f projector that was set by agreement with VASP.", "Sm's empty 4f level may really lie below the conduction band, and narrow the gap.", "The ground state's values with spin–orbit coupling are our DFT code's without it, plus the changes that VASP finds in r²SCAN, since our DFT code can't add it with our PAW files that hold 4f electrons in the core."], "caution": "The crystal's structure or ground state is in some doubt; see the notes after the results.", "structure": {"cell": {"a": 4.193, "b": 16.105, "c": 11.097}, "sites": [["Fr", "4c", 0, 0.2602, 0.25], ["Sm", "4a", 0, 0, 0], ["Zn", "4c", 0, 0.5409, 0.25], ["Se", "4c", 0, 0.9477, 0.25], ["Se", "8f", 0, 0.3815, 0.5621]], "relaxed_in": "r²SCAN+rVV10", "starting_structure": "a guess, made by putting other elements into another crystal's structure, with its cell estimated from like compounds, by learned potentials and a fit to DFT's volumes"}, "values": {"band_gap_eV": 2.91, "gap_type": "direct", "valence_top_at": "Γ", "conduction_bottom_at": "Γ", "least_direct_gap_eV": 2.91, "band_gap_with_spin_orbit_eV": 2.79, "least_direct_gap_with_spin_orbit_eV": 2.79}, "ground_state": {"method": "r²SCAN+rVV10", "program": "our DFT code", "energy_above_hull_meV_per_atom": 0, "band_gap_eV": 2.41, "band_gap_with_spin_orbit_eV": 2.28, "magnetic_order_without_4f_moments": "none"}, "notes_on_the_results": {"notes": ["The gap with spin–orbit coupling is HSE06's, less the 0.12 eV that the coupling takes from the gap in VASP's r²SCAN on this structure. That is only an estimate, and may be too wide, since VASP's band edges weren't searched for. The least direct gap with it is estimated in the same way. The coupling can't be added in our DFT code, since our PAW files with 4f electrons in the core are only scalar-relativistic.", "The remaining notes are on the crystal's structure and ground state.", "The ground state's band edges weren't searched for again with spin–orbit coupling, so its gap with that may be too wide."]}, "run_times": {"this_property": ["Our DFT code, HSE06 single point with band energies (12 atoms, 24 k-points, bands at 2 k-points): 73 s on 32 vCPUs (AMD EPYC)."]}}